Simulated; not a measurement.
{"formula": "ReIr2", "space_group": "Cmcm", "property": "relaxed structure and formation energy", "method": {"name": "r²SCAN", "program": "our DFT code", "known_error": "On alloys and other crystals with few anions or none in our tests, it missed measured formation enthalpies by 0.05 eV per atom and volumes by 1.5% on average. Its competing phases and elements may have used any of our builds. Put on one zero, their energies agreed within 0.13 meV per atom in nine of ten, but about one magnetic run in fifty ended in another state."}, "notes": ["A learned potential took the relaxation's first steps, and DFT finished it. No distortion of lower symmetry was looked for, except any that an order of spins or orbitals brings, so the crystal may be unstable against one.", "The values with spin–orbit coupling rest on a further run, with no atom moved. All the others leave it out. In our tests on six compounds, our DFT code and VASP differed by 0.01 eV per atom on average in the coupling's effect on the formation energy.", "The hull is built from a list of measured and predicted phases of these elements, in the same method. Most of those were relaxed by a learned potential and then loosely by DFT, which in a few left the potential's cell as it was.", "In our tests the cohesive energies of 22 transition metals missed by 0.4 eV per atom on average, and a compound carries its elements' errors in proportion.", "The states at the Fermi level are averaged over about 0.1 eV.", "A label such as Ir1 counts that element's sites, in the structure's order.", "The formation energy is relative to hcp Re and fcc Ir.", "Our list of phases has no other structure of this formula, so none was compared."], "values": {"formation_energy_eV_per_atom": -0.251, "energy_above_hull_meV_per_atom": 0, "cohesive_energy_eV_per_atom": 7.51, "band_gap_eV": 0.0, "states_at_fermi_level_per_eV_per_atom": 0.51, "unenhanced_sommerfeld_coefficient_mJ_per_K2_per_mol_of_atoms": 1.2, "density_g_per_cm3": 22.16, "volume_Å3_per_atom": 14.25, "magnetic_order": "none", "formation_energy_with_spin_orbit_eV_per_atom": -0.231, "band_gap_with_spin_orbit_eV": 0.0, "states_at_fermi_level_with_spin_orbit_per_eV_per_atom": 0.52, "dimensions_of_bonding": 3, "is_polar": false, "nearest_neighbours_Å": {"Ir–Ir": 2.68, "Re–Ir": 2.71}, "neighbours": {"Re": "10 Ir (8 at 2.71 and 2 at 2.75 Å) and 2 Re at 2.73 Å [anticuboctahedron]", "Ir1": "6 Ir (2 at 2.68, 2 at 2.73 and 2 at 2.79 Å) and 6 Re (4 at 2.71 and 2 at 2.75 Å) [anticuboctahedron]", "Ir2": "8 Ir (4 at 2.68, 2 at 2.73 and 2 at 2.79 Å) and 4 Re at 2.71 Å [anticuboctahedron]"}, "lowest_mixture_of_other_formulas": [{"formula": "ReIr", "space_group": "Pmma", "share_of_atoms": 0.571, "formation_energy_eV_per_atom": -0.316, "structure_is_from": "OQMD"}, {"formula": "ReIr8", "space_group": "I4/mmm", "share_of_atoms": 0.429, "formation_energy_eV_per_atom": -0.11, "structure_is_from": "Alexandria"}], "energy_above_that_mixture_meV_per_atom": -23}, "structure": {"cell": {"a": 2.735, "b": 14.323, "c": 4.366}, "sites": [["Re", "4c", 0, 0.1124, 0.25], ["Ir", "4c", 0, 0.4459, 0.25], ["Ir", "4c", 0, 0.7758, 0.25]], "relaxed_in": "r²SCAN", "before_relaxation": {"source": "a calculated one from the Alexandria database", "space_group": "Cmcm", "cell": {"a": 2.753, "b": 14.423, "c": 4.399}, "sites": [["Re", "4c", 0, 0.1122, 0.25], ["Ir", "4c", 0, 0.446, 0.25], ["Ir", "4c", 0, 0.7762, 0.25]]}}, "notes_on_the_results": {"notes": ["The relaxed crystal is itself among the listed phases, one from Alexandria.", "No lower state came from starting with parallel spins."]}, "run_times": {"relaxation_and_ground_state": ["The learned potential PET-MAD, first guess at the structure, which DFT may not use (6 atoms): 13 s on 4 vCPUs (AMD EPYC).", "Our DFT code, r²SCAN single point, 5 runs (6 atoms): from 11 s (360 k-points, light settings) to 24 s (1,080 k-points) on 4 vCPUs (Intel Xeon), summing to 79 s.", "Our DFT code, r²SCAN relaxation (6 atoms, 450 k-points, 6 steps): 27 s on 4 vCPUs (Intel Xeon).", "Our DFT code, r²SCAN relaxation (6 atoms, 1,080 k-points, 4 steps): 14 s on 16 vCPUs (Intel Xeon).", "Our DFT code, r²SCAN single point with band energies (6 atoms, 560 k-points, bands at 415 k-points): 9 s on 16 vCPUs (Intel Xeon).", "Our DFT code, r²SCAN single point with density of states (6 atoms, 288 k-points, 2,304-point k-mesh for the density of states): 24 s on 4 vCPUs (Intel Xeon).", "Our DFT code, r²SCAN+SOC single point with density of states (6 atoms, 288 k-points, 2,304-point k-mesh for the density of states): 22 s on 16 vCPUs (Intel Xeon).", "Together these used 22 vCPU-minutes."]}}